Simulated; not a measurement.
{"property": "hyperfine couplings of a paramagnetic defect, as ESR and ENDOR would see them", "host": "silicon", "formula": "Si", "defect": "Y on a site of Si", "symbol": "Y_Si", "charge": 0, "spin_S": "1/2", "method": "Every coupling is calculated by DFT, and not measured, in the plane-wave PAW program VASP 6.6.1 (a patched build), with the tensors as in Szász, Hornos, Marsman and Gali (Phys. Rev. B 88, 075202). Each is under its method's name: the screened hybrid HSE06; DD-PBE0, an unscreened hybrid with a share of 1/ε∞ = 0.089 of exact exchange (with ε∞ from HSE06 in our DFT code); the meta-GGA r²SCAN; or the GGA PBEsol. With less exact exchange a trapped carrier tends to spread further. The cell has 216 sites, on r²SCAN's lattice from our DFT code, with the Γ point alone, a cutoff of 400 eV and the PAW files Si_GW and Y_sv. The starting structure and the spin came from an earlier search over sites, shapes and spins, in r²SCAN and HSE06 in our DFT code. That state was first relaxed more tightly in HSE06 in that program. HSE06 relaxed it at that spin, aiming at forces under 0.05 eV/Å. Each method was then made self-consistent at that one structure and spin, from HSE06's orbitals. To show the one k-point's error, which is probably smaller in the hybrids, PBEsol was also run on a 2×2×2 Monkhorst–Pack mesh. It leaves out the frozen core's polarisation at Si and Y. The calculation is scalar-relativistic, with no spin–orbit coupling, and so has no g shift and no orbital term. It has no vibrations either. Nuclear spins, moments and abundances are from EasySpin's table, after Stone (IAEA INDC(NDS)-0658 and 0650).", "lab_check": "For nuclei other than transition-metal guests' own, the method passed its check against 73 measured couplings of 45 centres: HSE06's median error in a coupling's size was 7%, with 65 within 30%. DD-PBE0's was 7%, r²SCAN's 10% and PBEsol's 19%. HSE06's median error in 16 measured quadrupole couplings' sizes was 8%, and 58 of 71 centres had the point group of their source's model. Signs weren't checked, and many of the measured values were read from abstracts or from others' tables. Another 8 measured centres have no finished calculation.", "known_error": "In tests in HSE06 on a few centres, the largest coupling of the atom with the most spin changed by up to 7% in a cell twice as large (5 centres, in SiC, AlN, Si₃N₄ and HfO₂), by up to 3% with a higher cutoff and finer grids (9 centres), and by under 1% when relaxed further (10). In the first two of those tests, weaker couplings changed by up to 11% and 6%. All of those were at the Γ point. For five more centres in smaller cells of InGaZnO₄, In₂O₃ and ZnO, three of them at a mean-value point, the higher cutoff and finer grids changed none by over 4%. In narrower gaps the spin reaches further, and the errors are larger: for Se⁺ in Si, in PBEsol, 512 sites on a mesh changed the nearest Si's coupling by about 20%, and a weaker one by over a factor of two. Each PAW file was tested on a few small radicals or free ions, against all-electron X2C in PySCF in the same functional, with the coupling's operator by our own code. Each isotope below has VASP's error in a for the worst test with s-like spin, and for the worst with pure p or d spin, whose a comes from polarisation alone, where there was such a test. Those errors are percentages of the all-electron HSE06 value, and a positive one lies on the side away from zero. With p or d spin, much of r²SCAN's and PBEsol's difference from HSE06 in a is this error in the core's treatment, so b and the atoms' spins compare the functionals more fairly. The field gradients weren't tested in that way. Quadrupole couplings of B, Zn, Ga, Ge and In may be somewhat off. Searching 47 defects again, with three times the random moves, found a state that was over 0.1 eV lower at 5 of their 154 stable charges (3%), all in oxides.", "definitions": "Couplings are for H = S·A·I, with the state's whole spin S, and include the sign of the isotope's magnetic moment. The isotropic part a is the contact term. The axial part b is half of the dipolar principal value of largest size, so an axial tensor has a + 2b along its axis and a − b across it. At g = 2, 28.0 MHz splits a line by 1 mT. Vzz is the electric field gradient's principal value of largest size, and η is |Vxx − Vyy|/|Vzz|. In the methods other than HSE06, b and Vzz are from the principal values whose axes lie nearest to HSE06's. An atom's spin is the net spin, in electrons, of all the space that is nearer to it than to any other atom, so a vacancy's is shared among its neighbours. The parts by angular momentum are those within its PAW sphere, which misses much of a diffuse orbital and can take in some of a neighbour's. Places are in Å from the defect's middle. They and the axes are in the Cartesian frame of the primitive cell below. A small v is a vacancy.", "notes": ["In PBEsol the largest coupling of the atom with the most spin differs between the one k-point and the mesh by 38% of the larger, so the other methods' values may be rough too."], "structure_in_HSE06": {"in_words": "One Si lies between the sites, with 3 Si at 2.33 to 2.35 Å and 1 Y at 2.80 Å. One Y lies 0.78 Å from a 4-fold site of Si, with 6 Si at 2.70 to 3.29 Å. A 4-fold site of Si is empty, 1.13 Å from the Si and 1.68 Å from the Y. Those two atoms are 2.80 Å apart. A host's atom between the sites, with an empty site beside it, has sometimes just swung aside, with its bonds whole.", "atoms_as_element_x_y_z_spin": ["Si 0.64 -0.81 -0.81 0.37", "Y -0.67 0.94 0.94 0.05", "Si -1.42 -1.57 -1.57 0.02", "Si 1.44 -1.56 1.27 0.02", "Si 1.44 1.27 -1.56 0.02", "Si 0.09 2.78 2.78 0.06", "Si -2.69 2.57 -0.14 0.00", "Si -2.68 -0.14 2.57 0.00", "Si 0.01 -2.90 -2.90 0.02", "Si 2.79 -2.90 -0.14 0.03", "Si 2.79 -0.14 -2.90 0.03"]}, "spin_on_all_atoms_by_element": {"HSE06": {"Si": 0.95, "Y": 0.05}, "DD-PBE0": {"Si": 0.95, "Y": 0.05}, "r²SCAN": {"Si": 0.95, "Y": 0.05}, "PBEsol": {"Si": 0.95, "Y": 0.05}, "PBEsol on the mesh": {"Si": 0.95, "Y": 0.05}}, "isotopes": {"²⁹Si": {"I": "1/2", "γ/2π_MHz/T": -8.465, "natural_abundance_percent": 4.6832, "tests_on_radicals": {"with s-like spin": {"all_electron_a_in_HSE06_MHz": -416, "VASP's_error_percent": {"HSE06": 1, "r²SCAN": -5, "PBEsol": 2}}, "with pure p spin": {"all_electron_a_in_HSE06_MHz": -145, "VASP's_error_percent": {"HSE06": 3, "r²SCAN": -15, "PBEsol": 8}}, "VASP's_error_in_b_in_HSE06_percent": -1}}, "⁸⁹Y": {"I": "1/2", "γ/2π_MHz/T": -2.095, "natural_abundance_percent": 100.0, "tests_on_radicals": {"with pure d spin": "none", "with s-like spin": {"all_electron_a_in_HSE06_MHz": -782, "VASP's_error_percent": {"HSE06": 3, "r²SCAN": 4, "PBEsol": 3}}, "VASP's_error_in_b_in_HSE06_percent": 8}}}, "about_the_shells": "No symmetry was imposed on the runs. The approximate point group has those of the crystal's operations that keep the nearby atoms within 0.07 Å (0.2 Å in a flexible network, if its bonds match), and the main spins and their couplings within 15%, in HSE06 or on a mesh if one was run. Spins and tensors are averaged over it, since the supercell and its k-point often have less symmetry than the defect. Where they split like nuclei by more than that, the group found is too low. A shell is the nuclei of one element that lie about as far from the defect's middle and whose principal values match within about 5% of the largest, by symmetry or by chance. Its values are their mean, and its place, neighbours and axis are those of one of them. Only the defect's own atoms, those with the most spin and the most strongly coupled are given, and none that lies nearly as close to the defect's image in the next cell. The values are for one frozen structure, whose spin can be gathered on fewer atoms than ESR finds. A real centre that hops or tunnels between like distortions shows their average, and one on another of the host's sites may differ.", "approximate_point_group": "Cs", "shells": [{"nucleus": "²⁹Si", "count": 1, "role": "the defect's own and the one with the most spin in HSE06", "caution": "Some of these results are doubtful; see the notes after them.", "place_Å": "0.64 -0.81 -0.81", "neighbours": "3 Si at 2.33 to 2.35 Å and 1 Y at 2.80 Å", "spin_on_each_atom": {"HSE06": 0.37, "DD-PBE0": 0.287, "r²SCAN": 0.325, "PBEsol": 0.159, "PBEsol on the mesh": 0.26}, "spin_in_its_sphere_in_HSE06": {"s": 0.036, "p": 0.132, "d": -0.001}, "isotropic_a_MHz": {"HSE06": -314, "DD-PBE0": -237, "r²SCAN": -292, "PBEsol": -135, "PBEsol on the mesh": -215}, "axial_b_MHz": {"HSE06": -41.9, "DD-PBE0": -32.7, "r²SCAN": -36.8, "PBEsol": -17.8, "PBEsol on the mesh": -29.7}, "principal_values_in_HSE06_MHz": [-397, -272, -272], "axis_of_b_in_HSE06": "0.60 -0.56 -0.56", "notes_on_the_results": {"caution": ["Between the one k-point and the mesh, PBEsol differs by over a third in this shell's largest hyperfine coupling, so every method is rough there."]}}, {"nucleus": "⁸⁹Y", "count": 1, "role": "the defect's own", "place_Å": "-0.67 0.94 0.94", "from_the_nearest_atom_with_the_most_spin_Å": 2.8, "neighbours": "6 Si at 2.70 to 3.29 Å", "spin_on_each_atom": {"HSE06": 0.049, "DD-PBE0": 0.052, "r²SCAN": 0.051, "PBEsol": 0.053, "PBEsol on the mesh": 0.053}, "spin_in_its_sphere_in_HSE06": {"p": 0.037, "d": 0.026, "f": 0.002}, "isotropic_a_MHz": {"HSE06": -0.65, "DD-PBE0": -1.95, "r²SCAN": -6.57, "PBEsol": -5.55, "PBEsol on the mesh": -1.19}, "axial_b_MHz": {"HSE06": -6.18, "DD-PBE0": -5.42, "r²SCAN": -5.68, "PBEsol": -3.58, "PBEsol on the mesh": -5.54}, "principal_values_in_HSE06_MHz": [-13.0, 6.13, 4.93], "axis_of_b_in_HSE06": "-0.27 0.68 0.68"}, {"nucleus": "²⁹Si", "count": 2, "place_Å": "4.14 -4.25 1.23", "from_the_nearest_atom_with_the_most_spin_Å": 5.32, "neighbours": "4 Si at 2.35 to 2.36 Å", "spin_on_each_atom": {"HSE06": 0.029, "DD-PBE0": 0.025, "r²SCAN": 0.028, "PBEsol": 0.016, "PBEsol on the mesh": 0.024}, "spin_in_its_sphere_in_HSE06": {"s": 0.003, "p": 0.012}, "isotropic_a_MHz": {"HSE06": -29.8, "DD-PBE0": -26.5, "r²SCAN": -30.4, "PBEsol": -19.6, "PBEsol on the mesh": -27.3}, "axial_b_MHz": {"HSE06": -3.79, "DD-PBE0": -3.14, "r²SCAN": -3.48, "PBEsol": -1.8, "PBEsol on the mesh": -2.97}, "principal_values_in_HSE06_MHz": [-37.4, -26.2, -25.8], "axis_of_b_in_HSE06": "-0.60 0.60 -0.52"}, {"nucleus": "²⁹Si", "count": 1, "place_Å": "-1.42 -1.57 -1.57", "from_the_nearest_atom_with_the_most_spin_Å": 2.33, "neighbours": "4 Si at 2.33 to 2.37 Å", "spin_on_each_atom": {"HSE06": 0.022, "DD-PBE0": 0.022, "r²SCAN": 0.022, "PBEsol": 0.018, "PBEsol on the mesh": 0.022}, "spin_in_its_sphere_in_HSE06": {"s": 0.003, "p": 0.004, "d": 0.002}, "isotropic_a_MHz": {"HSE06": -30.2, "DD-PBE0": -36.0, "r²SCAN": -39.5, "PBEsol": -37.1, "PBEsol on the mesh": -25.5}, "axial_b_MHz": {"HSE06": -2.86, "DD-PBE0": -2.49, "r²SCAN": -2.64, "PBEsol": -1.6, "PBEsol on the mesh": -2.22}, "principal_values_in_HSE06_MHz": [-35.9, -27.6, -27.1], "axis_of_b_in_HSE06": "0.92 -0.28 -0.28"}, {"nucleus": "²⁹Si", "count": 2, "caution": "Some of these results are doubtful; see the notes after them.", "place_Å": "2.79 -0.14 -2.90", "from_the_nearest_atom_with_the_most_spin_Å": 3.07, "neighbours": "4 Si at 2.36 to 2.37 Å", "spin_on_each_atom": {"HSE06": 0.026, "DD-PBE0": 0.023, "r²SCAN": 0.022, "PBEsol": 0.017, "PBEsol on the mesh": 0.025}, "spin_in_its_sphere_in_HSE06": {"s": 0.003, "p": 0.001, "d": 0.004}, "isotropic_a_MHz": {"HSE06": -32.3, "DD-PBE0": -26.9, "r²SCAN": -31.5, "PBEsol": -17.4, "PBEsol on the mesh": -26.5}, "axial_b_MHz": {"HSE06": -1.66, "DD-PBE0": -1.34, "r²SCAN": -1.58, "PBEsol": -0.8, "PBEsol on the mesh": -1.2}, "principal_values_in_HSE06_MHz": [-35.6, -31.7, -29.6], "axis_of_b_in_HSE06": "-0.58 0.63 0.52", "notes_on_the_results": {"caution": ["Between the one k-point and the mesh, PBEsol differs by over a third in this shell's largest hyperfine coupling, so every method is rough there."]}}, {"nucleus": "²⁹Si", "count": 1, "place_Å": "0.09 2.78 2.78", "from_the_nearest_atom_with_the_most_spin_Å": 5.1, "neighbours": "3 Si at 2.30 to 2.34 Å and 1 Y at 2.70 Å", "spin_on_each_atom": {"HSE06": 0.065, "DD-PBE0": 0.086, "r²SCAN": 0.078, "PBEsol": 0.089, "PBEsol on the mesh": 0.087}, "spin_in_its_sphere_in_HSE06": {"s": 0.002, "p": 0.026}, "isotropic_a_MHz": {"HSE06": -17.6, "DD-PBE0": -18.7, "r²SCAN": -22.4, "PBEsol": -20.1, "PBEsol on the mesh": -22.0}, "axial_b_MHz": {"HSE06": -8.44, "DD-PBE0": -11.0, "r²SCAN": -9.98, "PBEsol": -11.3, "PBEsol on the mesh": -10.9}, "principal_values_in_HSE06_MHz": [-34.5, -9.28, -9.11], "axis_of_b_in_HSE06": "0.49 0.62 0.62"}, {"nucleus": "²⁹Si", "count": 1, "caution": "Some of these results are doubtful; see the notes after them.", "place_Å": "-1.35 -4.26 -4.26", "from_the_nearest_atom_with_the_most_spin_Å": 5.27, "neighbours": "4 Si at 2.34 to 2.36 Å", "spin_on_each_atom": {"HSE06": 0.028, "DD-PBE0": 0.024, "r²SCAN": 0.027, "PBEsol": 0.017, "PBEsol on the mesh": 0.022}, "spin_in_its_sphere_in_HSE06": {"s": 0.003, "p": 0.012}, "isotropic_a_MHz": {"HSE06": -25.1, "DD-PBE0": -20.6, "r²SCAN": -25.1, "PBEsol": -14.7, "PBEsol on the mesh": -24.6}, "axial_b_MHz": {"HSE06": -3.91, "DD-PBE0": -3.38, "r²SCAN": -3.75, "PBEsol": -2.5, "PBEsol on the mesh": -2.72}, "principal_values_in_HSE06_MHz": [-32.9, -21.3, -21.0], "axis_of_b_in_HSE06": "0.45 0.63 0.63", "notes_on_the_results": {"caution": ["Between the one k-point and the mesh, PBEsol differs by over a third in this shell's largest hyperfine coupling, so every method is rough there."]}}, {"nucleus": "²⁹Si", "count": 1, "caution": "Some of these results are doubtful; see the notes after them.", "place_Å": "0.01 -2.90 -2.90", "from_the_nearest_atom_with_the_most_spin_Å": 3.03, "neighbours": "4 Si at 2.35 to 2.37 Å", "spin_on_each_atom": {"HSE06": 0.021, "DD-PBE0": 0.018, "r²SCAN": 0.016, "PBEsol": 0.013, "PBEsol on the mesh": 0.02}, "spin_in_its_sphere_in_HSE06": {"s": 0.002, "d": 0.005}, "isotropic_a_MHz": {"HSE06": -21.8, "DD-PBE0": -14.0, "r²SCAN": -19.3, "PBEsol": -4.84, "PBEsol on the mesh": -17.2}, "axial_b_MHz": {"HSE06": -1.2, "DD-PBE0": -0.83, "r²SCAN": -1.07, "PBEsol": -0.46, "PBEsol on the mesh": -0.73}, "principal_values_in_HSE06_MHz": [-24.2, -21.4, -19.8], "axis_of_b_in_HSE06": "-0.54 0.60 0.60", "notes_on_the_results": {"caution": ["Between the one k-point and the mesh, PBEsol differs by over a third in this shell's largest hyperfine coupling, so every method is rough there."]}}], "agreement_between_methods": {"about": "Each is against HSE06. The overlap is 1 − Σ|s − s′|/Σ(|s| + |s′|) over all atoms, and is 1 where their spins are the same. The counts and the mean are over the shells above that have a principal value of 5 MHz or more in HSE06, and the mean is of the changes' sizes, in the principal value whose axis lies nearest to that of HSE06's largest.", "DD-PBE0": {"overlap_of_the_atoms'_spins": 0.89, "shells_with_the_same_sign_of_a": "8 of 8", "same_strongest_shell": true, "mean_change_in_the_largest_principal_value_percent": 17}, "r²SCAN": {"overlap_of_the_atoms'_spins": 0.93, "shells_with_the_same_sign_of_a": "8 of 8", "same_strongest_shell": true, "mean_change_in_the_largest_principal_value_percent": 14}, "PBEsol": {"overlap_of_the_atoms'_spins": 0.7, "shells_with_the_same_sign_of_a": "8 of 8", "same_strongest_shell": true, "mean_change_in_the_largest_principal_value_percent": 37}}, "host_crystal": {"space_group": "Fd-3m", "primitive_cell_Å": ["0.0000 2.7221 -2.7221", "-2.7221 -2.7221 0.0000", "0.0000 2.7221 2.7221"], "supercell_matrix": [[-3, -6, -3], [-3, 0, 3], [-3, 0, -3]], "nearest_image_Å": 16.3}, "run_times": ["a rough start in PBEsol or PBEsol+U, an HSE06 relaxation, and the couplings in HSE06 and then in the three other methods, and in PBEsol on a mesh, in VASP (216 atoms): 6,835 s on 32 vCPUs (AMD EPYC)."]}